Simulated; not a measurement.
{"formula": "Ag2BeGeS4", "space_group": "I-4", "property": "point defect", "of": {"defect": "Al on Ge's site"}, "method": {"name": "HSE06 supercell at one k-point, with the atoms held where r²SCAN left them after a search in PBEsol, and corrected for its size", "program": "VASP 6.6.1, with our DFT code for the band gap and the permittivities, and pydefect 0.10.1 for the correction", "known_error": "Only two deep acceptors' levels were checked, which were 0.06 and 0.13 eV deeper than measured."}, "notes": ["Charges from +3 to −1 were calculated, in a supercell of 48 atoms whose images lie 10.2 Å apart. There, at one mean-value k-point, away from Γ, VASP relaxed 13 defect structures with PBEsol, and then, with r²SCAN, the best at each charge that the defect held. A relaxation stops, often at its first step in the second functional, once it is predicted to gain under 4 meV more in the first or 8 meV in the second, and that gain is counted. One that runs out of steps may have up to 50 meV left. The size correction (after Kumagai and Oba) uses a static permittivity of 8.9 to 9.1 by axis.", "Only the nearest neighbours are listed, so longer bonds may be left out.", "The remaining notes are on the crystal's structure and ground state.", "r²SCAN puts Cu's and Ag's filled d levels too high, so such a compound's gap is typically 0.6 to 1.1 eV too narrow, and can close."], "caution": "Some of these results are doubtful; see the notes after them.", "values": {"host_band_gap_eV": 2.66, "stable_charges": [0, -1], "transition_levels": [{"charges": "0/-1", "above_valence_band_eV": null, "below_conduction_band_eV": null}]}, "structure": {"cell": {"a": 5.67, "c": 9.837}, "sites": [["Ag", "2a", 0, 0, 0], ["Ag", "2c", 0, 0.5, 0.25], ["Be", "2b", 0, 0, 0.5], ["Ge", "2d", 0, 0.5, 0.75], ["S", "8g", 0.194, 0.2426, 0.6193]], "relaxed_in": "r²SCAN", "starting_structure": "a calculated one, made by putting other elements into a structure from the Materials Project or the Crystallography Open Database and relaxing it with the learned potential PET-OMat"}, "ground_state": {"method": "r²SCAN", "program": "our DFT code", "energy_above_hull_meV_per_atom": 0, "magnetic_order": "none"}, "notes_on_the_results": {"notes": ["VASP then ran HSE06 on three of the defect's structures and on the perfect cell, with the atoms held. Those are the states that were stable in r²SCAN or might become so, and the hybrid hasn't tested any other charge. The valence-band top is the perfect cell's highest level, moved by r²SCAN's step from its k-point to the true top, and the gap of 2.7 eV is HSE06's by our DFT code.", "A carrier is widely spread in the hybrid. In so small a cell its exchange with itself and the size correction then make its level too deep, so that isn't settled. In our tests such acceptors came out 0.15 to 0.35 eV deeper than measured.", "As the Fermi level rises through the gap, the defect's charge goes from 0 to −1. (0/−1) isn't settled, and came out 0.34 eV above the valence-band top and 2.32 eV below the conduction-band bottom. No positive state was found to be stable in the gap (though the crossing (+1/0) lies only 0.17 eV inside the valence band).", "Counting from the valence-band top, the study from r²SCAN's energies, in the same gap, has (0/−1) at 0.19 eV.", "At a charge of −1, it has 4 S at 2.24 Å, where Ge had 4 S at 2.23 Å. At a charge of 0, with one unpaired electron, it has 4 S at 2.24 Å, where Ge had 4 S at 2.23 Å.", "At a charge of 0 a carrier has a wide orbital, which in so small a cell gains up to 0.14 eV too much by exchange with itself, so it may be bound that much less.", "HSE06 often makes so wide a gap too narrow, by a few tenths of an eV or, in the widest, by over 2 eV, so levels may lie further from one edge or both than is given, and one just inside the true gap may be missed."]}, "run_times": {"this_property": ["Our DFT code, r²SCAN single point (8 atoms, 4×4×4 k-mesh): 5 s on 4 vCPUs (AMD EPYC).", "Our DFT code, HSE06 single point with band energies (8 atoms, 4×4×4 k-mesh, bands at 2 k-points): 28 s on 16 vCPUs (AMD EPYC).", "Our DFT code, r²SCAN single point with band energies (8 atoms, 5×5×5 k-mesh, bands at 4 k-points): 7 s on 4 vCPUs (AMD EPYC).", "Our DFT code, r²SCAN DFPT Γ-point phonons, permittivity and Born charges with their ground state (8 atoms, 5×5×5 k-mesh, further k-points of its own for the field's response): 27 s on 16 vCPUs (AMD EPYC).", "pydefect, finite-size charge corrections, 17 runs: 2 to 3 s each on 4 vCPUs, summing to 38 s.", "Its runs, timed or not, include those on the perfect crystal, and the semilocal search for the defect's structures."]}}